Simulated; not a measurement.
{"material": "amorphous Sn₆₀Mg₂₉Zn₁₁ oxide", "family": "amorphous oxide semiconductors", "design": {"base": "Sn", "second": "Zn", "second_percent": 11, "third": "Mg", "third_percent": 29, "fourth": null, "fourth_percent": 0}, "nominal_atomic_percent": {"Mg": 11.15, "O": 61.54, "Sn": 23.08, "Zn": 4.23}, "method": "One cell of this glass, which learned potentials quenched from the melt and DFT then relaxed. One cell's values scatter about the glass's. Springs kept the hot anions from pairing. So fast a quench leaves more disorder than a real glass has, and the composition may really crystallise or unmix. VASP then calculated the cells in r²SCAN+rVV10 at one k-point, without spin. A cell counts as relaxed if no force is over 0.15 eV/Å. A learned potential proposes how the ions follow a strain or a field, and directions in which it slides are pinned. That can leave one cell's modulus a fifth too high. The moduli are Voigt's averages, an upper bound. Neighbours are counted within 1.32 times the cation's usual distance to its three nearest anions, and their means are over the cations. The mean bond length averages each kind of bond's median. The formation energy is from the elements' crystals and molecules, whose runs had their own cutoff and k-meshes, with no correction. The electrons' responses are plain r²SCAN's. The spectrum is of independent electrons on a finer mesh, with the empty bands raised by HSE06's shift. Tauc's line is fitted where α is 30,000 to 200,000 per cm, and no gap is given where it ends well below the cells' lowest transitions. The index is at 633 nm, from ε∞ in a finite field, with that spectrum's dispersion.", "check_against_measurements": {"summary": "Against measurements on dense films and bulk glasses of oxides and oxynitrides, this method's mean error, and its root-mean-square error in a change, were: density 1% low and 5% (45 cases); Young's modulus 18% low and 21% (29 cases); index 1% high and 3% (34 cases); dielectric constant κ 3% low and 37% (76 cases); Tauc gap 13% low and 23% (31 cases, and 1 with no value). Over amorphous materials of all sorts, they were 1% high and 2% for 50 bond lengths, and 1% high and 13% for 53 coordination numbers. No formation energy or thermal conductivity was compared.", "properties": {"density": {"bar": "met", "least_change_taken_as_resolved": "12%"}, "Young's modulus": {"bar": "missed, with an error in a change of 21% (23% among films), against a bar of 11% and 64% for predicting no change", "least_change_taken_as_resolved": "26%"}, "refractive index": {"bar": "missed, with an error in a change of 4.1% among films, against a bar of 3.5% and 19% for predicting no change", "least_change_taken_as_resolved": "7%"}, "dielectric constant κ": {"bar": "missed, with an error in a change of 37% (45% among films), against a bar of 15% and 90% for predicting no change", "least_change_taken_as_resolved": "57%"}, "mean bond length": {"bar": "missed, with an error in a change of 2.7% among films, against a bar of 2% and 22% for predicting no change", "least_change_taken_as_resolved": "4%"}, "mean coordination number": {"bar": "missed, with an error in a change of 13% (15% among films), against a bar of 10% and 69% for predicting no change", "least_change_taken_as_resolved": "17%"}}}, "atoms_in_the_cell": {"Mg": 11, "O": 61, "Sn": 23, "Zn": 4}, "density_g_per_cm3": 5.873, "youngs_modulus_gpa": 149.245, "mean_coordination": 5.711, "mean_bond_length_angstrom": 2.07, "formation_energy_ev_per_atom": -2.041, "bulk_modulus_gpa": 133.205, "shear_modulus_gpa": 56.822, "failures": [], "structure_from_the_learned_potential": {"cubic_cell_side_angstrom": 10.634, "positions_angstrom": {"Mg": [[4.821, 8.307, 6.57], [8.882, 5.345, 10.26], [4.461, 9.998, 9.748], [9.347, 3.179, 2.038], [5.515, 9.584, 3.97], [10.042, 10.023, 9.408], [4.009, 6.209, 8.544], [7.867, 9.379, 6.151], [4.046, 6.326, 3.697], [9.498, 3.999, 5.156], [0.689, 6.042, 2.652]], "O": [[6.338, 8.107, 5.255], [1.564, 10.444, 1.302], [3.539, 8.328, 8.189], [3.859, 0.008, 2.912], [6.006, 2.417, 5.394], [4.795, 4.011, 9.777], [7.973, 5.121, 6.05], [0.091, 4.22, 3.293], [1.572, 0.416, 6.402], [3.634, 7.128, 5.487], [7.462, 1.634, 10.597], [1.314, 10.589, 9.299], [5.881, 6.902, 8.416], [7.381, 7.295, 0.236], [10.024, 6.489, 1.034], [6.837, 0.068, 5.12], [9.046, 9.641, 0.476], [2.935, 5.96, 10.255], [6.261, 9.525, 7.529], [8.049, 6.505, 3.0], [2.504, 5.389, 7.677], [8.059, 3.568, 3.579], [4.44, 8.109, 2.974], [0.105, 5.66, 6.809], [0.392, 3.128, 6.585], [1.583, 7.557, 1.645], [4.207, 10.101, 5.604], [5.308, 3.453, 1.664], [6.257, 1.051, 2.581], [2.131, 2.809, 9.203], [8.425, 6.499, 8.585], [3.926, 1.172, 0.036], [7.806, 3.935, 8.994], [0.195, 5.048, 9.698], [3.722, 2.532, 3.903], [3.889, 8.743, 0.479], [8.826, 9.04, 8.083], [9.834, 9.059, 2.959], [5.636, 5.24, 4.238], [0.35, 8.007, 9.211], [6.968, 9.057, 2.313], [0.025, 1.854, 1.047], [5.137, 4.878, 7.091], [1.552, 9.63, 3.81], [3.88, 0.37, 8.201], [6.062, 1.809, 8.173], [0.827, 6.856, 4.366], [8.867, 2.182, 5.64], [1.071, 1.615, 3.88], [9.001, 7.676, 5.687], [2.619, 2.841, 1.455], [2.672, 4.587, 5.03], [6.269, 9.594, 10.408], [8.822, 1.042, 2.686], [9.675, 10.22, 5.524], [2.69, 5.213, 2.509], [1.011, 8.274, 6.643], [3.812, 2.435, 6.746], [9.582, 1.065, 8.345], [8.089, 4.293, 1.013], [5.277, 6.0, 1.501]], "Sn": [[0.04, 8.649, 4.779], [2.276, 9.764, 7.724], [1.935, 3.437, 3.434], [1.012, 4.174, 8.114], [7.509, 1.758, 4.219], [0.104, 0.352, 2.584], [1.119, 6.757, 10.5], [7.503, 0.153, 1.199], [2.781, 9.062, 2.176], [7.16, 8.355, 9.019], [4.395, 1.724, 2.077], [5.586, 7.94, 1.207], [3.841, 4.686, 0.892], [5.411, 0.738, 6.596], [8.735, 7.935, 1.685], [1.734, 1.437, 0.049], [4.145, 2.391, 8.738], [7.291, 6.494, 4.802], [4.581, 3.811, 5.463], [1.944, 6.306, 5.965], [10.356, 1.215, 6.514], [9.929, 7.352, 7.558], [6.95, 5.203, 7.787]], "Zn": [[6.654, 3.402, 0.047], [7.939, 1.922, 8.709], [2.688, 0.485, 4.699], [6.84, 4.745, 2.471]]}}, "structure_relaxed_by_dft": {"cubic_cell_side_angstrom": 10.619, "positions_angstrom": {"Mg": [[4.813, 8.294, 6.564], [8.874, 5.324, 10.235], [4.455, 9.99, 9.735], [9.333, 3.182, 2.033], [5.507, 9.562, 3.968], [10.035, 10.007, 9.398], [4.001, 6.211, 8.539], [7.86, 9.368, 6.132], [4.031, 6.318, 3.701], [9.482, 3.998, 5.144], [0.684, 6.03, 2.646]], "O": [[6.325, 8.093, 5.252], [1.564, 10.436, 1.307], [3.537, 8.308, 8.18], [3.862, 0.001, 2.906], [5.987, 2.41, 5.384], [4.793, 4.002, 9.767], [7.962, 5.116, 6.042], [0.083, 4.214, 3.289], [1.574, 0.407, 6.387], [3.625, 7.124, 5.483], [7.459, 1.633, 10.573], [1.32, 10.569, 9.296], [5.872, 6.898, 8.408], [7.367, 7.292, 0.229], [10.003, 6.47, 1.024], [6.829, 0.064, 5.106], [9.041, 9.633, 0.479], [2.93, 5.95, 10.243], [6.254, 9.517, 7.515], [8.026, 6.5, 2.986], [2.506, 5.373, 7.669], [8.054, 3.57, 3.577], [4.435, 8.091, 2.972], [0.098, 5.646, 6.809], [0.419, 3.121, 6.549], [1.573, 7.55, 1.642], [4.202, 10.08, 5.596], [5.296, 3.454, 1.675], [6.251, 1.064, 2.572], [2.125, 2.801, 9.19], [8.417, 6.491, 8.577], [3.926, 1.176, 0.033], [7.808, 3.927, 8.973], [0.2, 5.033, 9.682], [3.706, 2.511, 3.908], [3.883, 8.736, 0.477], [8.814, 9.038, 8.071], [9.827, 9.038, 2.95], [5.621, 5.232, 4.232], [0.355, 8.002, 9.191], [6.956, 9.048, 2.312], [0.017, 1.857, 1.047], [5.131, 4.868, 7.088], [1.562, 9.61, 3.813], [3.872, 0.365, 8.187], [6.058, 1.803, 8.165], [0.823, 6.838, 4.359], [8.844, 2.185, 5.645], [1.047, 1.609, 3.886], [8.987, 7.665, 5.676], [2.606, 2.826, 1.463], [2.665, 4.586, 5.022], [6.262, 9.596, 10.393], [8.801, 1.032, 2.686], [9.662, 10.213, 5.496], [2.681, 5.203, 2.503], [1.011, 8.263, 6.635], [3.79, 2.439, 6.747], [9.595, 1.068, 8.33], [8.079, 4.283, 1.003], [5.277, 5.99, 1.489]], "Sn": [[0.045, 8.636, 4.771], [2.272, 9.746, 7.711], [1.924, 3.426, 3.438], [1.011, 4.159, 8.095], [7.496, 1.761, 4.215], [0.095, 0.348, 2.583], [1.116, 6.749, 10.481], [7.49, 0.159, 1.195], [2.774, 9.047, 2.177], [7.149, 8.357, 9.007], [4.389, 1.723, 2.079], [5.577, 7.93, 1.207], [3.837, 4.681, 0.892], [5.412, 0.728, 6.587], [8.723, 7.922, 1.678], [1.729, 1.437, 0.053], [4.141, 2.384, 8.729], [7.272, 6.479, 4.789], [4.565, 3.806, 5.462], [1.935, 6.297, 5.963], [10.352, 1.216, 6.487], [9.912, 7.344, 7.544], [6.944, 5.2, 7.779]], "Zn": [[6.639, 3.393, 0.042], [7.944, 1.92, 8.685], [2.695, 0.495, 4.693], [6.824, 4.736, 2.459]]}}, "run_times": ["melt and quench on the learned potential PET-MAD-S 1.6 (with VASP's single points, to correct its pressure), 6 runs (99 to 101 atoms): 2,488 to 3,752 s each on 16 vCPUs (AMD EPYC, Intel Xeon).", "r²SCAN+rVV10 relaxation in VASP, 6 runs (99 to 101 atoms): 449 to 1,253 s each on 16 vCPUs (AMD EPYC, Intel Xeon).", "r²SCAN response to a field in VASP, 4 runs (99 to 101 atoms): 1,290 to 3,148 s each on 16 vCPUs (AMD EPYC, Intel Xeon).", "r²SCAN+rVV10 force constants in VASP, 4 runs (99 to 101 atoms): 1,195 to 1,509 s each on 16 vCPUs (AMD EPYC, Intel Xeon).", "r²SCAN+rVV10 elastic constants in VASP, 6 runs (99 to 101 atoms): 2,130 to 3,460 s each on 16 vCPUs (AMD EPYC, Intel Xeon).", "HSE06 levels in VASP, 4 runs (99 to 101 atoms): 190 to 547 s each on 16 vCPUs (AMD EPYC).", "r²SCAN optical spectrum in VASP, 4 runs (99 to 101 atoms): 1,359 to 2,634 s each on 16 vCPUs (AMD EPYC, Intel Xeon)."]}